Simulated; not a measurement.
{"formula": "BaSrCa2Se4", "space_group": "P2/m", "property": "orbital make-up of the electronic states", "method": {"name": "r²SCAN+rVV10, with Löwdin's projections of the states", "program": "our DFT code", "known_error": "In our tests on 61 crystals, our DFT code and VASP agreed within 0.05 eV on a centre and 1 point on a share nine times in ten, but another choice of orbitals often changes a share by 10 to 60% of itself, and typically moves a centre by 0.1 eV, or by 0.3 for an early metal's d and 0.7 for a metal's p."}, "notes": ["Our DFT code projects the states on free atoms' orbitals, made orthogonal by Löwdin's method, and our own script averages over energy, so counts and shares are approximate.", "A shell's centre is the mean energy of the middle 80% of its filled states, over all its element's atoms, and its marks are the means around their 10% and 90% points. Its count includes its share of the bonds, so a formally empty shell has one too.", "Energies are from the valence-band top, and states are counted down to −17 eV. A shell may have gaps between its marks, so its centre is a mean and needn't be a level. Weight in a distant band can pull a mark far out, and the centre too.", "The shares of the highest filled and the lowest empty state are means over any states that are degenerate with them. Those within 0.3 eV can differ, since a flatter band nearby can outweigh that state.", "The rest of the states lies in shells that aren't named, such as most elements' outer s, or in no orbital, as between the atoms. Most metals' empty p shells aren't projected on, so their neighbours' counts and shares take in part of that weight.", "The empty d shells of Ba, Sr and Ca are projected on for the shares, and not for the counts.", "The d shells of Ba, Sr and Ca are wide enough to take in part of the neighbours' states, so their weight in the filled states can be too high.", "These states are calculated without spin–orbit coupling, which would split Ba 5p and Se 4p.", "The remaining notes are on the crystal's structure and ground state.", "The gap in r²SCAN+rVV10 is typically 20 to 30% too narrow, by our tests."], "values": {"filled_shells": {"Ba 5p": {"electrons_per_atom": 6.0, "centre_eV": -11.9, "lower_mark_eV": -12.5, "upper_mark_eV": -10.7}, "Se 4p": {"electrons_per_atom": 5.4, "centre_eV": -1.29, "lower_mark_eV": -2.3, "upper_mark_eV": -0.6}}, "shares_within_0.3_eV_of_the_valence_band_top_percent": {"Se 4p": 93, "Ca 3d": 2, "Ba 5d": 2, "Sr 4d": 1, "the rest": 2}, "shares_within_0.3_eV_of_the_conduction_band_bottom_percent": {"Ca 3d": 35, "Ba 5d": 34, "Sr 4d": 24, "Se 4p": 3, "the rest": 4}, "shares_of_the_highest_filled_state_percent": {"Se 4p": 98, "the rest": 2}, "shares_of_the_lowest_empty_state_percent": {"Ca 3d": 35, "Ba 5d": 35, "Sr 4d": 26, "Se 4p": 1, "the rest": 3}}, "structure": {"cell": {"a": 7.554, "b": 4.358, "c": 7.575, "beta": 109.39}, "sites": [["Ba", "1a", 0, 0, 0], ["Sr", "1e", 0.5, 0.5, 0], ["Ca", "1f", 0, 0.5, 0.5], ["Ca", "1g", 0.5, 0, 0.5], ["Se", "2m", 0.2505, 0, 0.7324], ["Se", "2n", 0.264, 0.5, 0.2727]], "relaxed_in": "r²SCAN+rVV10", "starting_structure": "a calculated one from the Alexandria database"}, "ground_state": {"method": "r²SCAN+rVV10", "program": "our DFT code", "energy_above_hull_meV_per_atom": 34, "magnetic_order": "none"}, "notes_on_the_results": {"notes": ["The highest energy at which Ba 5p holds most of the states is −11.72 eV, with no empty range between that and the next filled states."]}, "run_times": {"this_property": ["Our DFT code, r²SCAN+rVV10 single point with density of states, 2 runs (8 atoms, 96 k-points, 832-point k-mesh for the density of states): 24 to 30 s each on 16 vCPUs (AMD EPYC).", "Of these, the runs added for the analysis of the shells (methods run: r²SCAN+rVV10) used 6.4 vCPU-minutes.", "Of these, the runs added for the analysis of the band edges (methods run: r²SCAN+rVV10) used 8.0 vCPU-minutes.", "A calculation may also rest on runs that weren't added for it."]}}